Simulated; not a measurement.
{"formula": "InGa4Sb5", "space_group": "R3m", "property": "vacancy", "of": {"defect": "Ga vacancy", "site": ["Ga", "3a", 0, 0, 0.5973], "ends_as": "Sb on Ga's site beside a vacancy of Sb", "charge": 0}, "method": {"name": "r²SCAN+rVV10 supercell, relaxed in a fixed cell", "program": "dft", "known_error": "In 25 pure metals the vacancy's energy was 0.3 eV from the measured one on average and up to 1.1 eV off, and five vacancies other than O's in compounds with a gap were 0.2 to 1.1 eV too low; no alloy or metallic compound was checked, and of magnetic compounds only two oxides, whose O vacancies were 0.3 and 0.9 eV too high."}, "notes": ["It is in a supercell of 70 atoms that repeats every 11.6 Å.", "In the compound the chemical potential of Ga is at most its element's, and wherever it is lower, the vacancy costs less by as much.", "Only the neutral defect was calculated, though in a crystal with a gap a charged one may cost less.", "An element's sites are numbered in the order in which the structure lists them.", "The values leave out spin–orbit coupling.", "The remaining notes are on the crystal's structure and ground state.", "With spin–orbit coupling a gap in r²SCAN+rVV10 is usually too narrow, so it needn't be nearer the real one than the gap without."], "caution": "The crystal's structure or ground state is in some doubt; see the notes after the results.", "structure": {"cell": {"a": 4.373, "c": 53.734}, "sites": [["In", "3a", 0, 0, 0], ["Ga", "3a", 0, 0, 0.1988], ["Ga", "3a", 0, 0, 0.4017], ["Ga", "3a", 0, 0, 0.5973], ["Ga", "3a", 0, 0, 0.8002], ["Sb", "3a", 0, 0, 0.0523], ["Sb", "3a", 0, 0, 0.248], ["Sb", "3a", 0, 0, 0.4509], ["Sb", "3a", 0, 0, 0.6463], ["Sb", "3a", 0, 0, 0.8495]], "relaxed_in": "r²SCAN+rVV10", "starting_structure": "a calculated one from the Materials Project"}, "values": {"formation_energy_with_its_atom_put_in_its_element_eV": 1.57, "the_same_with_no_atom_moved_eV": 2.53, "element_as": "α-Ga (space group Cmce)", "change_of_net_moment_muB": null}, "ground_state": {"method": "r²SCAN+rVV10", "program": "dft", "energy_above_hull_meV_per_atom": 15, "magnetic_order": "none"}, "notes_on_the_results": {"notes": ["Of the sites that DFT relaxed, the cheapest is Ga3. The energy with no atom moved is rough, since it adds the gain by relaxing as found on the relaxation's coarser k-points. In the unrelaxed cell, electrons or holes crowd the bands, for which our own rough estimate has taken 0.30 eV off. Without such corrections, relaxing gains 1.26 eV.", "Relaxing moves the nearest atoms: 4 Sb by between 2.22 Å inwards and 0.06 Å outwards. One Sb atom moves into the empty site and leaves its own, so the defect is an antisite beside a vacancy of Sb. The distances that shorten by 0.4 Å or more, to under 3.6 Å, are 3 Sb–Sb from 4.31 to 2.88 Å and 2 In–In from 4.37 to 3.03 Å.", "It has no moment in this cell, where both spins share an odd number of electrons equally, though a lone vacancy would have at least one unpaired. The crystal's gap in r²SCAN+rVV10 is 0.13 eV, and the vacancy leaves no level deep in it, and no free electrons or holes.", "The final run's finer k-points raised the vacancy's energy by 0.08 eV, which is included. A learned potential (PET-OMat) gave DFT its first guesses, and found no other low minimum by pushing the atoms around this vacancy. 12 further starting structures for DFT, on three of the sites, had a new bond between two of the vacancy's anions, or one anion moved into the empty site. One of the second kind gave the lowest form. Such a starting structure might lower another site too. Also relaxed: Ga3 from its first guess, 0.06 eV higher (its largest move is Sb's 0.70 Å and its shortest new contact is Sb–Sb at 3.52 Å); Ga2 from its first guess, 0.20 eV higher (its largest move is Sb's 0.33 Å); Ga1 from its first guess, 0.22 eV higher (its largest move is Sb's 0.38 Å); Ga4, 0.24 eV higher; Ga2 from a starting structure with an anion in the empty site, 1.07 eV higher; Ga1 from a starting structure with an anion in the empty site, 1.49 eV higher; Ga3 from a starting structure with an anion in the empty site, 1.52 eV higher.", "The remaining notes are on the crystal's structure and ground state.", "In r²SCAN+rVV10, a gap as narrow as this crystal's is often half the real one, or less."]}, "run_times": {"this_property": ["The learned potential PET-OMat, relaxations of a supercell with a vacancy (69 atoms, 4 defect positions): 57 s on 16 vCPUs (AMD EPYC).", "r²SCAN+rVV10 relaxation in a fixed cell, 21 runs (8 k-points): from 64 s (69 atoms, 6 steps) to 7.8 min (69 atoms, 23 steps) on 16 vCPUs, summing to 69 min.", "r²SCAN+rVV10 single point, 46 runs (69 atoms): from 62 s to 5.3 min (both of those: 8 k-points, spin-polarised) on 16 vCPUs, summing to 2.0 h.", "r²SCAN+rVV10 single point, 2 runs (10 atoms): 35 s (56 k-points) and 89 s (168 k-points) on 4 vCPUs (Intel Xeon).", "Together these used 50 vCPU-hours.", "Its runs, timed or not, include those on the perfect crystal, but not any shared ones behind its element's energy."]}}